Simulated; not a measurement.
{"formula": "RbInUCl6", "space_group": "P-31c", "property": "orbital make-up of the electronic states", "method": {"name": "r²SCAN+U (U = 1 eV on uranium), with Löwdin's projections of the states", "program": "dft", "known_error": "We haven't tested it with a U on an f shell, and without a U another choice of orbitals often changes a share by 10 to 60% of itself, and typically moves a centre by 0.1 eV, or by 0.3 for an early metal's d and 0.7 for a metal's p."}, "notes": ["The DFT code projects the states on free atoms' orbitals, made orthogonal by Löwdin's method, and our own script averages over energy, so counts and shares are approximate.", "A shell's centre is the mean energy of the middle 80% of its filled states, over all its element's atoms, and its marks are the means around their 10% and 90% points. Its count includes its share of the bonds, so a formally empty shell has one too.", "Energies are from the valence-band top, and states are counted down to −12 eV, or −17 for Rb 4p, In 5s, In 5p, U 6d and Cl 3p. A shell may have gaps between its marks, so its centre is a mean and needn't be a level. Weight in a distant band can pull a mark far out, and the centre too.", "The U lowers the filled states of the shell that it acts on and raises the empty ones, so these figures depend on its size.", "In reality the 5f states of U are much changed by spin–orbit coupling and by correlation, which are left out, so their figures are only a rough guide.", "The shares of the highest filled and the lowest empty state are means over any states that are degenerate with them. Those within 0.3 eV can differ, since a flatter band nearby can outweigh that state.", "The rest of the states lies in shells that aren't named, such as most elements' outer s, or in no orbital, as between the atoms. Most metals' empty p shells aren't projected on, so their neighbours' counts and shares take in part of that weight.", "The d shell of U is wide enough to take in part of the neighbours' states, so its weight in the filled states can be too high.", "These states are calculated without spin–orbit coupling, which would split In 5p and Rb 4p.", "The remaining notes are on the crystal's structure and ground state.", "The ground state's moments on uranium are the spins alone, without the orbital moments that spin–orbit coupling brings. The real moments on uranium, and their order, may be quite different, or they may vanish.", "In our tests on UO₂, CeO₂ and CeF₃, the gap in r²SCAN+U was about 1 to 3 eV too narrow (against the measured gaps in Chen and Kaltsoyannis, J. Phys. Chem. C 126, 11426, 2022; Lukens et al., Chemical Science, 2023; and Itoh et al., Journal of Luminescence, 2009).", "With spin–orbit coupling a gap in r²SCAN+U is usually too narrow, so it needn't be nearer the real one than the gap without.", "r²SCAN+U can choose the wrong magnetic order, or give one to a crystal that really has none."], "caution": "The crystal's structure or ground state is in some doubt; see the notes after the results.", "structure": {"cell": {"a": 7.784, "c": 12.698}, "sites": [["Rb", "2b", 0, 0, 0], ["In", "2c", "1/3", "2/3", 0.25], ["U", "2d", "2/3", "1/3", 0.25], ["Cl", "12i", 0.0505, 0.3924, 0.6313]], "relaxed_in": "r²SCAN+U (U = 1 eV on uranium)", "starting_structure": "a calculated one from the Alexandria database"}, "values": {"filled_shells": {"Rb 4p": {"electrons_per_atom": 6.0, "centre_eV": -10.04, "lower_mark_eV": -10.1, "upper_mark_eV": -10.0}, "In 5s": {"electrons_per_atom": 2.0, "centre_eV": -1.9, "lower_mark_eV": -4.2, "upper_mark_eV": -0.3}, "In 5p": {"electrons_per_atom": 0.7, "centre_eV": null, "lower_mark_eV": null, "upper_mark_eV": -2.4}, "U 6d": {"electrons_per_atom": 2.1, "centre_eV": null, "lower_mark_eV": null, "upper_mark_eV": -2.7}, "U 5f": {"electrons_per_atom": 2.7, "centre_eV": -1.0, "lower_mark_eV": -2.6, "upper_mark_eV": -0.1}, "Cl 3p": {"electrons_per_atom": 5.4, "centre_eV": -2.67, "lower_mark_eV": -3.7, "upper_mark_eV": -1.9}}, "shares_within_0.3_eV_of_the_valence_band_top_percent": {"U 5f": 62, "Cl 3p": 23, "In 5s": 13, "U 6d": 1, "the rest": 2}, "shares_within_0.3_eV_of_the_conduction_band_bottom_percent": {"U 5f": 86, "Cl 3p": 12, "the rest": 2}, "shares_of_the_highest_filled_state_percent": {"U 5f": 49, "Cl 3p": 30, "In 5s": 19, "U 6d": 1, "the rest": 2}, "shares_of_the_lowest_empty_state_percent": {"U 5f": 87, "Cl 3p": 10, "the rest": 3}, "other_spins_edge_below_the_valence_band_top_eV": 0.43, "other_spins_edge_above_the_conduction_band_bottom_eV": 0.89, "top_and_bottom_have_opposite_spins": false}, "ground_state": {"method": "r²SCAN+U", "program": "dft", "energy_above_hull_meV_per_atom": 73, "magnetic_order": "ferromagnetic", "kind_of_order_is_decided_in_this_method": false}, "notes_on_the_results": {"notes": ["Part of In 5p lies far down, among the s bands, which pull its lower mark down to −14.7 eV, and can pull its centre too, which comes out at −4.86 eV, so neither is given as a value.", "Part of U 6d lies far down, among the s bands, which pull its lower mark down to −15.0 eV, and can pull its centre too, which comes out at −5.48 eV, so neither is given as a value.", "The highest energy at which Rb 4p holds most of the states is −9.98 eV, and the next band begins 5.65 eV above that.", "The remaining notes are on the crystal's structure and ground state.", "The magnetic order is undecided, since the lowest states are too close to rank with confidence. The spins lie 7.8 Å or more apart and hardly couple, so they would be paramagnetic at all but the lowest temperatures.", "The electrons with a U may settle in several states, and this is the lowest that a search found in this cell."]}, "run_times": {"this_property": ["r²SCAN+U single point with density of states (18 atoms, 48 k-points, 405-point k-mesh for the density of states, spin-polarised): 2.9 min on 16 vCPUs (Intel Xeon)."]}}